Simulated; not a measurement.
{"material": "amorphous SiO₂/largely crystalline HfO₂ with an oxide layer of Pm", "family": "dipole layers between amorphous silica and largely crystalline hafnia", "design": {"dopant": "Pm", "codopant": null, "share": 50}, "added_cations_1e14_per_cm2": {"Pm": 7.26}, "method": "Learned potentials made this structure. NEP89 quenched the two films, and PET-MAD relaxed them, and then, with every mass set to 25 u, melted the middle of the stack at 5000 K, held it at 3200 K for 4.5 ps, cooled it to 1400 K in 9 ps and then to 100 K, and relaxed it. r²SCAN in our DFT code at 500 eV (PAW, Γ point, dipole correction) then relaxed it for up to 12 steps, towards 0.12 eV/Å. Atoms tagged 0 stayed where the potentials put them, and those tagged 2 moved as one body. The undoped stacks' and crystalline oxides' values were calculated beforehand in our DFT code, with the same PAW files. A threshold shift is the vacuum step of a blank, which is the same stack with a layer of HfO₂, less this stack's. The learned potential is poor for open 4f shells, so it melted La in place of Pm, and only the DFT relaxation tells the two apart. There Pm is trivalent, with its 4f electrons held in the core, so their levels are left out of the gap.", "check_against_measurements": "This method missed its check: for six elements, differences between mean shifts were 0.32 V off, where 0.25 was allowed and predicting no change gives 0.44. That supports a large change's direction, and not its size. The other quantities are unchecked. No measured shift was compared for Pm.", "limits": "There is no silicon channel, gate metal or fixed charge, and the layer was put at the interface by hand. The potentials have no explicit long-range electrostatics. PET-MAD's energies favour large dipoles more than r²SCAN's do, so it probably exaggerates differences between layers. The slab's free faces can set its gap. The melt's height is fixed by an assumed volume for each oxide, which the added thickness mostly repeats.", "note": "This is one small glass. Its step scatters from glass to glass by 0.6 to 1.2 V, depending on the layer, so only the mean of many is a prediction. A state's shares are as our DFT code divides it among the atoms, and another division would give other shares.", "caution": "Some of these results are doubtful; see the notes after them.", "zero_of_the_shifts": "The blank only adds HfO₂ to HfO₂, which should shift nothing, yet its vacuum step lies 0.26 ± 0.05 V from that of the stack with no layer, for an unknown cause. So the zero of these shifts is unsure by about that much, and those from the blank were mostly more negative than the measured ones.", "threshold_shift_of_all_cells_V": {"mean": -0.532, "standard_error": 0.08, "cells": 127, "mean_from_the_stack_with_no_layer": -0.267}, "r2SCAN": {"vacuum_step_hafnia_less_silica_eV": 0.104, "slab_gap_eV": 3.407, "highest_filled_state_shares": {"O": 0.95, "Si": 0.0, "Hf": 0.04, "Pm": 0.01}, "lowest_empty_state_shares": {"O": 0.6, "Si": 0.32, "Hf": 0.0, "Pm": 0.08}, "threshold_shift_V": -2.49, "largest_force_left_eV_per_angstrom": 1.879, "dopants": {"Pm": {"effective_coordination_number": 5.82, "oxygen_bond_angstrom": 2.369, "share_of_its_oxygens_on_Si": 0.42, "share_of_its_oxygens_on_Hf": 0.61}}, "Si_O_Si_bridges": 40, "oxygens_on_one_Si": 15, "O_O_bonds": 0}, "structure_from_the_learned_potentials": {"cell_angstrom": [10.5, 10.5, 29.0], "elements": "O Si Si Si O O O Si O O O Si Si O Si O Si Si Si O Si O O Si O O O Si Si O O O O O Si O O Si O O Si O O O O Si O O Si O O O O Si O Si O O O Si Si O O Si O O O O O O O O Hf O O Hf O O O O Hf O O Hf Hf O Hf O O O Hf O Hf O O O O O Hf O Hf O O O Hf O O Hf O O Hf Hf O O Hf O O O O Hf Hf O O O O Hf O Hf O O Hf O O O Hf O O O Hf O Hf O O Hf O O O Pm O Pm O Pm O O O Pm Pm Pm Pm Pm O O O O", "tags": "11100011111001000110111001011001110001011000001100101011000001110010000121212211121221122211111221212111221211112122221122111122221211222222112111111111111111111111", "positions_angstrom": [[5.572, 9.304, 16.47], [5.755, 4.79, 15.49], [6.356, 7.445, 8.995], [1.159, 3.825, 5.803], [6.919, 7.622, 5.818], [6.469, 1.469, 6.04], [10.01, 4.292, 9.805], [8.751, 3.622, 10.694], [9.84, 3.926, 15.27], [9.553, 0.226, 12.987], [3.919, 10.068, 11.169], [8.874, 3.632, 6.128], [10.361, 4.846, 8.303], [5.057, 6.192, 14.927], [3.841, 4.795, 5.606], [1.033, 4.197, 7.389], [7.846, 0.888, 6.717], [7.169, 1.242, 9.699], [4.677, 9.986, 9.753], [4.77, 3.497, 5.207], [7.518, 6.286, 11.604], [7.774, 0.585, 11.057], [5.02, 3.545, 14.763], [8.081, 8.376, 6.702], [1.217, 0.791, 8.039], [6.284, 6.478, 12.622], [1.856, 8.238, 7.22], [5.778, 7.357, 13.951], [0.627, 10.4, 9.27], [8.982, 2.022, 6.421], [10.392, 9.069, 8.672], [4.022, 3.959, 9.711], [6.946, 6.439, 10.085], [1.893, 8.758, 12.675], [2.26, 1.358, 6.937], [3.602, 4.779, 7.206], [3.718, 9.927, 8.43], [9.281, 0.938, 11.604], [2.317, 4.683, 5.014], [8.057, 4.732, 11.612], [9.406, 2.686, 16.239], [7.567, 8.204, 8.261], [1.594, 2.268, 5.788], [10.159, 4.002, 5.176], [4.715, 6.122, 5.285], [6.066, 3.047, 6.09], [2.403, 6.048, 10.373], [5.495, 8.588, 9.734], [0.318, 7.854, 7.696], [0.245, 6.421, 8.469], [1.619, 9.639, 10.309], [8.157, 9.908, 6.161], [10.15, 0.734, 10.217], [4.162, 3.597, 8.148], [7.65, 2.816, 9.804], [3.107, 4.723, 10.785], [7.372, 3.883, 5.566], [3.384, 2.216, 7.749], [7.768, 0.681, 8.303], [3.17, 9.232, 7.053], [5.41, 7.195, 6.294], [2.932, 4.044, 12.16], [8.813, 7.151, 12.007], [2.396, 10.034, 11.736], [5.585, 6.609, 7.81], [2.811, 0.039, 6.16], [5.598, 0.837, 9.662], [9.612, 7.793, 6.575], [8.996, 4.578, 7.451], [4.389, 8.449, 6.363], [5.712, 3.369, 7.662], [1.892, 0.875, 12.427], [4.316, 10.469, 23.557], [2.019, 7.125, 18.117], [5.788, 10.47, 22.172], [3.201, 0.134, 19.895], [3.024, 8.727, 23.93], [8.308, 6.969, 21.978], [10.334, 10.142, 18.283], [9.682, 8.589, 20.328], [3.765, 10.294, 16.63], [8.312, 3.47, 21.979], [9.806, 7.148, 18.073], [4.316, 3.47, 23.56], [6.9, 5.223, 22.464], [2.785, 1.276, 15.31], [3.545, 3.024, 16.026], [5.783, 6.971, 22.17], [0.217, 1.72, 23.98], [0.217, 8.721, 23.983], [0.638, 1.485, 18.311], [9.697, 5.126, 19.757], [8.615, 3.437, 19.879], [7.288, 1.695, 20.386], [1.894, 5.196, 20.242], [3.063, 10.471, 21.972], [5.464, 8.719, 23.985], [2.368, 8.761, 20.307], [9.568, 3.47, 23.561], [4.651, 9.99, 18.7], [1.65, 5.224, 22.458], [1.791, 1.692, 20.236], [7.633, 10.132, 18.107], [2.328, 0.279, 18.038], [1.653, 1.722, 22.457], [0.532, 6.973, 22.167], [5.049, 4.576, 17.005], [6.903, 1.72, 22.465], [2.281, 3.184, 17.949], [0.617, 6.75, 15.867], [6.163, 8.653, 18.403], [8.7, 6.918, 19.823], [5.788, 3.471, 22.173], [7.171, 5.338, 20.394], [1.652, 8.722, 22.456], [0.537, 10.472, 22.167], [0.215, 5.222, 23.983], [5.462, 5.221, 23.986], [4.36, 1.883, 19.826], [3.092, 3.421, 19.857], [9.566, 6.971, 23.56], [8.314, 10.464, 21.98], [7.233, 3.749, 18.466], [2.256, 9.019, 15.912], [4.496, 8.263, 13.725], [8.779, 10.251, 19.874], [3.061, 3.472, 21.976], [9.571, 10.468, 23.559], [8.274, 5.223, 23.934], [8.277, 1.722, 23.935], [0.538, 8.433, 17.236], [3.021, 5.226, 23.929], [4.712, 1.543, 16.792], [9.731, 1.648, 19.806], [6.902, 8.721, 22.463], [3.056, 6.98, 21.974], [0.536, 3.473, 22.168], [3.024, 1.723, 23.929], [4.313, 6.972, 23.558], [5.465, 1.72, 23.986], [3.044, 6.891, 19.796], [4.383, 4.916, 19.763], [8.274, 8.72, 23.936], [6.002, 5.385, 18.699], [9.786, 9.041, 15.669], [0.731, 5.917, 13.132], [9.45, 2.596, 11.767], [0.95, 10.498, 14.455], [2.298, 4.422, 15.246], [0.669, 5.189, 17.73], [8.018, 1.885, 16.098], [1.059, 3.659, 13.535], [9.763, 3.154, 17.821], [4.802, 7.217, 18.886], [7.076, 8.778, 20.267], [7.747, 10.065, 15.534], [9.07, 6.416, 14.759], [6.285, 1.674, 18.327], [0.558, 7.258, 11.332], [2.653, 6.964, 14.594], [7.169, 7.957, 14.552], [0.144, 1.568, 16.178], [7.32, 5.077, 15.475], [7.272, 6.926, 18.227]]}, "structure_after_r2SCAN": {"cell_angstrom": [10.5, 10.5, 29.0], "elements": "O Si Si Si O O O Si O O O Si Si O Si O Si Si Si O Si O O Si O O O Si Si O O O O O Si O O Si O O Si O O O O Si O O Si O O O O Si O Si O O O Si Si O O Si O O O O O O O O Hf O O Hf O O O O Hf O O Hf Hf O Hf O O O Hf O Hf O O O O O Hf O Hf O O O Hf O O Hf O O Hf Hf O O Hf O O O O Hf Hf O O O O Hf O Hf O O Hf O O O Hf O O O Hf O Hf O O Hf O O O Pm O Pm O Pm O O O Pm Pm Pm Pm Pm O O O O", "tags": "11100011111001000110111001011001110001011000001100101011000001110010000121212211121221122211111221212111221211112122221122111122221211222222112111111111111111111111", "positions_angstrom": [[6.714, 9.314, 16.046], [6.22, 4.72, 15.082], [6.374, 7.407, 8.978], [1.159, 3.825, 5.803], [6.919, 7.622, 5.818], [6.469, 1.469, 6.04], [10.052, 4.256, 9.796], [8.817, 3.63, 10.756], [10.357, 4.058, 15.16], [9.727, 0.116, 12.968], [4.027, 10.073, 11.12], [8.874, 3.632, 6.128], [10.361, 4.846, 8.303], [5.521, 6.191, 14.67], [3.841, 4.795, 5.606], [1.033, 4.197, 7.389], [7.846, 0.888, 6.717], [7.246, 1.238, 9.733], [4.756, 9.981, 9.7], [4.77, 3.497, 5.207], [7.664, 6.37, 11.396], [7.886, 0.564, 11.069], [5.605, 3.544, 14.159], [8.081, 8.376, 6.702], [1.217, 0.791, 8.039], [6.479, 6.862, 12.402], [1.856, 8.238, 7.22], [6.346, 7.479, 13.942], [0.655, 10.375, 9.262], [8.982, 2.022, 6.421], [10.392, 9.069, 8.672], [4.032, 3.949, 9.704], [6.881, 6.271, 9.962], [2.2, 8.657, 12.555], [2.26, 1.358, 6.937], [3.602, 4.779, 7.206], [3.718, 9.927, 8.43], [9.396, 0.916, 11.632], [2.317, 4.683, 5.014], [8.137, 4.799, 11.616], [10.194, 2.58, 15.829], [7.567, 8.204, 8.261], [1.594, 2.268, 5.788], [10.159, 4.002, 5.176], [4.715, 6.122, 5.285], [6.066, 3.047, 6.09], [2.499, 6.129, 10.253], [5.528, 8.563, 9.71], [0.318, 7.854, 7.696], [0.245, 6.421, 8.469], [1.686, 9.578, 10.234], [8.157, 9.908, 6.161], [10.25, 0.745, 10.238], [4.162, 3.597, 8.148], [7.723, 2.81, 9.858], [3.275, 4.885, 10.751], [7.372, 3.883, 5.566], [3.384, 2.216, 7.749], [7.768, 0.681, 8.303], [3.17, 9.232, 7.053], [5.41, 7.195, 6.294], [3.314, 4.423, 12.25], [8.972, 7.278, 11.299], [2.502, 9.99, 11.609], [5.585, 6.609, 7.81], [2.811, 0.039, 6.16], [5.676, 0.828, 9.657], [9.612, 7.793, 6.575], [8.996, 4.578, 7.451], [4.389, 8.449, 6.363], [5.712, 3.369, 7.662], [1.954, 0.811, 12.301], [5.544, 10.173, 22.898], [2.933, 6.8, 17.662], [7.017, 10.174, 21.513], [4.395, -0.141, 19.258], [4.252, 8.431, 23.27], [9.537, 6.672, 21.318], [11.411, 10.174, 17.419], [10.957, 8.27, 19.038], [4.719, 9.956, 15.763], [9.54, 3.173, 21.32], [10.698, 6.529, 17.286], [5.545, 3.174, 22.9], [8.129, 4.926, 21.804], [3.634, 0.861, 14.698], [4.3, 2.667, 15.459], [7.012, 6.675, 21.511], [1.446, 1.423, 23.321], [1.445, 8.425, 23.323], [1.849, 1.321, 17.914], [10.801, 4.79, 19.122], [9.652, 3.125, 19.217], [8.466, 1.334, 19.658], [3.055, 4.893, 19.615], [4.291, 10.175, 21.312], [6.692, 8.422, 23.326], [3.516, 8.49, 19.672], [10.797, 3.173, 22.901], [5.98, 9.75, 18.376], [2.878, 4.928, 21.799], [2.994, 1.45, 19.643], [8.75, 9.922, 17.522], [3.515, 0.03, 17.447], [2.882, 1.426, 21.797], [1.761, 6.677, 21.508], [5.591, 4.241, 16.562], [8.132, 1.424, 21.806], [3.283, 2.881, 17.397], [1.612, 6.547, 15.46], [7.285, 8.4, 17.827], [9.786, 6.536, 19.115], [7.017, 3.175, 21.514], [8.287, 5.048, 19.682], [2.881, 8.426, 21.796], [1.766, 10.176, 21.507], [1.443, 4.925, 23.323], [6.69, 4.925, 23.326], [5.527, 1.682, 19.142], [4.308, 3.215, 19.238], [10.794, 6.674, 22.9], [9.543, 10.168, 21.32], [8.196, 3.382, 17.81], [2.944, 8.788, 15.534], [5.176, 8.637, 14.143], [9.924, 10.057, 19.154], [4.289, 3.176, 21.316], [10.799, 10.172, 22.9], [9.503, 4.926, 23.274], [9.506, 1.426, 23.275], [1.432, 8.116, 16.987], [4.249, 4.93, 23.27], [5.619, 1.262, 16.115], [10.948, 1.355, 19.373], [8.13, 8.424, 21.804], [4.285, 6.684, 21.314], [1.764, 3.176, 21.508], [4.253, 1.427, 23.269], [5.542, 6.676, 22.899], [6.693, 1.424, 23.326], [4.187, 6.608, 19.16], [5.565, 4.748, 19.222], [9.503, 8.424, 23.276], [7.066, 5.068, 17.942], [10.531, 8.714, 15.364], [0.807, 5.827, 12.94], [9.526, 2.58, 11.812], [1.531, 10.29, 14.371], [2.867, 4.098, 15.004], [1.79, 4.864, 17.079], [8.89, 1.661, 15.724], [1.395, 3.615, 13.444], [10.83, 2.766, 17.362], [5.85, 6.966, 18.096], [8.368, 8.419, 19.626], [8.661, 9.895, 14.995], [9.673, 6.309, 15.109], [7.255, 1.289, 17.648], [0.672, 7.206, 11.289], [3.182, 6.903, 14.07], [7.902, 7.751, 14.337], [1.005, 1.837, 15.126], [7.755, 5.022, 15.341], [8.329, 6.64, 17.542]]}, "notes_on_the_results": {"known_limit": "Where our DFT code holds a lanthanide's 4f shell in the core, it uses pslibrary's PAW files with an added f projector. That projector was set by agreement with VASP, so a repeat in VASP isn't wholly independent. "}, "run_times": ["melt and quench of 2 cells with the learned potential PET-MAD, 64 runs (164 atoms): 2,072 to 5,028 s each on 4 vCPUs (AMD EPYC, Intel Xeon).", "r²SCAN relaxation in our DFT code, 128 runs (164 atoms): 156 to 1,005 s each on 16 vCPUs (AMD EPYC, Intel Xeon).", "HSE06 single point in our DFT code, 4 runs (164 atoms): 430 to 716 s each on 16 vCPUs (AMD EPYC, Intel Xeon)."]}